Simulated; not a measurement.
{"formula": "NiIr2Cu", "space_group": "I-4m2", "property": "magnetic ground state among collinear orders", "method": {"name": "r²SCAN", "program": "dft", "known_error": "On metals of V to Ni other than oxides and halides in our tests, it told rightly whether a magnet has a net moment or is an antiferromagnet in 82 of 96, made strong magnets' net moments 14% too large on average, and gave moments to 13 of 22 that have no magnetic order. Its competing phases and elements may have used any of our builds. Put on one zero, their energies agreed within 0.13 meV per atom in nine of ten, but about one magnetic run in fifty ended in another state."}, "notes": ["The values leave out spin–orbit coupling."], "values": {"magnetic_order": "none", "kind_of_order_is_decided_in_this_method": true, "net_moment_μB_per_formula_unit": 0.0}, "structure": {"cell": {"a": 3.684, "c": 7.462}, "sites": [["Ni", "2a", 0, 0, 0], ["Ir", "2b", 0, 0, 0.5], ["Ir", "2c", 0, 0.5, 0.25], ["Cu", "2d", 0, 0.5, 0.75]], "relaxed_in": "r²SCAN", "starting_structure": "a calculated one from the Alexandria database"}, "ground_state": {"method": "r²SCAN", "program": "dft", "energy_above_hull_meV_per_atom": 68}, "notes_on_the_results": {"notes": ["No lower state came from starting with parallel or opposed spins. The first, coarse run had moments, which died in the relaxation."]}}